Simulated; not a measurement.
{"material": "Pm-3m LaB₆(111) on I4₁/amd Sn(101)", "family": "joints between two conductors", "design": {"substrate": "Sn", "film": "LaB6", "fit": 1}, "method": "One abrupt interface between two stoichiometric slabs in vacuum, at 0 K, with the film strained to the substrate. Indices are on the axes of each space group's standard setting. Each crystal was relaxed beforehand in r²SCAN+rVV10 in VASP. The learned potential PET-MAD ranked its faces and endings, and with D3 chose the arrangement, and but for magnetic metals and some other magnets set the film's thinning and inner displacements and each slab's far face, which DFT holds as they are. r²SCAN+rVV10 in our DFT code (PAW, 480 eV, dipole correction) relaxed up to 6 Å on each side of the interface, and the same atoms of each slab alone, for up to three pairs of endings. The values are those of the pair with the highest work of separation less the cost of its two cuts, which is the potential's less what the bare slabs gain in DFT.", "check_against_measurements": {"summary": "The works were compared with published values for 30 pairs. The 6 pairs of solid elements, whose values rest on estimated surface energies, were 0.27 J/m² off (root mean square), but the 24 of a metal on a carbide, nitride or boride, mostly measured as liquid drops and then raised by 28% (the median by which the solid metals' calculated surface energies exceed their liquids' measured surface tensions), were 1.3 J/m² too high on average, and their differences hardly beat predicting none (1.15 against 1.26 J/m²). The work functions of 41 faces, nearly all of elements, were 0.31 eV off, and 0.11 eV too low on average. Works between other compounds, and the distance, are unchecked. About a fifth of the library was added after this comparison: most of its magnets, ordered alloys and semimetals, every crystal of over 24 atoms, and those with Pr, Nd or a noble gas.", "properties": {"work of separation": {"bar": "missed, with an error in a change of 1.18 J/m², against a bar of 0.45 and 1.44 for predicting no change", "least_change_taken_as_resolved": "1.45 J/m²"}, "contact potential": {"bar": "missed, with an error in a change of 0.41 eV, against a bar of 0.30 and 0.82 for predicting no change", "least_change_taken_as_resolved": "0.45 eV"}}}, "warnings": ["Nothing tests how far the two crystals would react in time, or whether this interface could be grown. Other faces, endings or oxygen contents can give very different values."], "substrate": {"formula": "Sn", "space_group": "I4_1/amd", "lattice_lengths_A": [5.836, 5.836, 3.185], "face": "(101)", "cells_in_the_ending": 1, "outer_planes_before_relaxing": "Sn, Sn at 0.7 Å, Sn at 2.8 Å", "bare_work_function_eV": 4.11}, "film": {"formula": "LaB6", "space_group": "Pm-3m", "lattice_lengths_A": [4.148, 4.148, 4.148], "face": "(111)", "cells_in_the_ending": 1, "outer_planes_before_relaxing": "B₃, La at 0.5 Å, B₃ at 1.0 Å, B₃ at 2.4 Å", "on_the_relaxed_bare_face": "each element's outermost atom lies at a depth of 0.0 Å for B and 0.5 Å for La", "note": "The lattice lengths are the unstrained crystal's, and the bare levels the strained film's.", "bare_work_function_eV": 3.91}, "fit": "4 cells of LaB₆(111) on 6 of Sn(101), with [10-1] along [010], in 116.4 Å² and 200 atoms; the film is strained by −0.5% and −1.8% in the plane and +0.8% along its normal", "values": {"work_of_separation_J_per_m2": 1.03, "shortest_distance_across_A": 2.46, "contact_potential_eV": -0.2}, "standard_errors": {}, "definitions": {"work_of_separation_J_per_m2": "The energy to part the interface into two relaxed slabs, with the film still strained.", "shortest_distance_across_A": "The shortest distance between an atom of the substrate and one of the film.", "contact_potential_eV": "The film's work function less the substrate's, on the bare faces that join."}, "search": ["the learned potential PET-MAD, with D3's dispersion, relaxed 32 placings, and has a work of separation of 0.93 J/m² for this one", "Sn ends, before relaxing and in one cell of its face, in Sn, Sn at 0.7 Å, Sn at 2.8 Å", "LaB₆ ends, before relaxing and in one cell of its face, in B₃, La at 0.5 Å, B₃ at 1.0 Å, B₃ at 2.4 Å"], "other_endings": [], "bonding": "shortest distance across 2.46 Å (B–Sn, the film's atom first); contacts within 1.17 times their covalent radii and 0.7 Å of both atoms' shortest: B–Sn 5.2 per nm² at 2.46–2.58 Å, La–Sn 1.7 per nm² at 3.56 Å", "structure": {"cell_A": [[-3.85, 4.386, 0.0], [-14.991, -13.159, 0.0], [0.0, 0.0, 38.4]], "symbols": "Sn Sn Sn Sn Sn Sn Sn Sn Sn Sn Sn Sn Sn Sn Sn Sn Sn Sn Sn Sn Sn Sn Sn Sn Sn Sn Sn Sn Sn Sn Sn Sn Sn Sn Sn Sn Sn Sn Sn Sn Sn Sn Sn Sn Sn Sn Sn Sn Sn Sn Sn Sn Sn Sn Sn Sn Sn Sn Sn Sn B B B La B B B B B B La B B B B B B La B B B B B B La B B B B B B La B B B B B B La B B B B B B La B B B B B B La B B B B B B La B B B B B B La B B B B B B La B B B B B B La B B B B B B La B B B B B B La B B B B B B La B B B B B B La B B B B B B La B B B B B B La B B B B B B La B B B B B B La B B B", "substrate_atoms": 60, "positions_from_the_learned_potential_A": [[-9.89, -4.8, 7.08], [-12.7, -7.27, 7.69], [-11.0, -5.77, 9.75], [-13.78, -8.21, 10.41], [-12.12, -6.76, 12.54], [-9.91, -4.82, 13.24], [-13.37, -7.89, 15.49], [-11.1, -5.92, 15.85], [-14.6, -8.94, 18.52], [-12.22, -7.03, 18.65], [-9.31, -0.41, 7.08], [-12.13, -2.88, 7.69], [-10.43, -1.39, 9.75], [-13.2, -3.82, 10.41], [-11.55, -2.37, 12.54], [-9.34, -0.43, 13.24], [-12.69, -3.44, 15.37], [-10.43, -1.46, 16.06], [-13.93, -4.6, 18.44], [-11.47, -2.81, 18.64], [-4.89, -0.41, 7.08], [-7.7, -2.88, 7.69], [-6.0, -1.39, 9.75], [-8.78, -3.82, 10.41], [-7.13, -2.37, 12.54], [-4.92, -0.43, 13.24], [-8.25, -3.41, 15.38], [-6.07, -1.39, 16.02], [-9.37, -4.73, 17.96], [-7.36, -2.61, 18.65], [-4.31, 3.97, 7.08], [-7.13, 1.5, 7.69], [-5.43, 3.0, 9.75], [-8.21, 0.56, 10.41], [-6.55, 2.01, 12.54], [-0.49, -0.43, 13.24], [-4.0, -3.46, 15.5], [-1.75, -1.45, 15.85], [-5.18, -4.53, 18.51], [-2.97, -2.42, 18.66], [-14.88, -9.19, 7.08], [-2.7, 1.5, 7.69], [-16.0, -10.16, 9.75], [-3.78, 0.56, 10.41], [-2.13, 2.01, 12.54], [-14.91, -9.2, 13.24], [-3.34, 1.03, 15.37], [-16.07, -10.14, 16.06], [-4.66, -0.06, 18.43], [-2.57, 2.16, 18.65], [-14.31, -4.8, 7.08], [-17.12, -7.27, 7.69], [-15.42, -5.77, 9.75], [-18.2, -8.21, 10.41], [-16.55, -6.76, 12.54], [-14.34, -4.82, 13.24], [-13.89, -12.11, 15.38], [-15.44, -5.83, 16.03], [-0.34, 0.1, 17.96], [-12.97, -11.33, 18.65], [-0.94, 0.05, 31.32], [-6.1, 0.47, 31.32], [-2.0, 1.26, 31.32], [-3.61, -1.22, 30.9], [-4.48, 3.03, 30.56], [-5.03, 1.41, 30.56], [-3.35, 1.74, 30.56], [-4.08, 1.09, 29.07], [-3.53, 2.72, 29.08], [-5.23, 2.39, 29.08], [-1.1, 0.97, 28.54], [-3.8, -0.23, 28.09], [-4.36, -1.88, 28.09], [-2.65, -1.54, 28.09], [-3.4, -2.19, 26.63], [-2.83, -0.57, 26.65], [-4.56, -0.91, 26.64], [-4.28, 2.07, 26.16], [-6.97, 0.88, 25.65], [-1.85, 0.32, 25.65], [-5.82, -0.44, 25.65], [-0.89, -0.01, 24.22], [-6.02, 0.55, 24.22], [-2.04, 1.3, 24.22], [-3.58, -1.22, 23.67], [-4.45, 3.07, 23.23], [-5.01, 1.43, 23.23], [-3.31, 1.75, 23.23], [-4.06, 1.1, 21.78], [-3.49, 2.73, 21.77], [-5.2, 2.41, 21.77], [-1.05, 0.95, 21.32], [-3.77, -0.25, 20.87], [-4.3, -1.81, 20.94], [-2.67, -1.51, 20.89], [-6.61, -1.05, 31.32], [-7.92, -5.01, 31.32], [-7.67, 0.16, 31.32], [-9.28, -2.32, 30.9], [-6.3, -2.45, 30.56], [-6.85, -4.07, 30.56], [-5.17, -3.74, 30.56], [-5.91, -4.39, 29.07], [-5.36, -2.76, 29.08], [-7.05, -3.09, 29.08], [-6.77, -0.13, 28.54], [-9.47, -1.33, 28.09], [-10.03, -2.98, 28.09], [-8.32, -2.64, 28.09], [-9.08, -3.29, 26.63], [-8.51, -1.66, 26.65], [-10.23, -2.01, 26.64], [-6.1, -3.41, 26.16], [-8.8, -4.61, 25.66], [-7.53, -0.77, 25.65], [-7.64, -5.93, 25.65], [-6.58, -1.1, 24.22], [-7.84, -4.93, 24.23], [-7.73, 0.22, 24.21], [-9.27, -2.28, 23.63], [-6.31, -2.41, 23.24], [-6.85, -4.06, 23.24], [-5.15, -3.72, 23.23], [-5.92, -4.37, 21.77], [-5.38, -2.73, 21.77], [-7.08, -3.08, 21.79], [-6.78, -0.14, 21.3], [-9.45, -1.31, 20.82], [-10.03, -2.87, 20.83], [-8.37, -2.6, 20.85], [-8.43, -6.53, 31.32], [-13.59, -6.11, 31.32], [-9.49, -5.32, 31.32], [-11.1, -7.8, 30.9], [-11.98, -3.55, 30.56], [-12.52, -5.17, 30.56], [-10.84, -4.84, 30.56], [-11.58, -5.49, 29.07], [-11.03, -3.86, 29.08], [-12.72, -4.19, 29.08], [-8.6, -5.61, 28.54], [-11.3, -6.81, 28.09], [-11.85, -8.46, 28.09], [-10.14, -8.12, 28.09], [-10.9, -8.77, 26.63], [-10.33, -7.15, 26.65], [-12.05, -7.49, 26.64], [-11.77, -4.51, 26.16], [-14.47, -5.71, 25.65], [-9.35, -6.26, 25.65], [-13.31, -7.03, 25.65], [-8.4, -6.57, 24.21], [-13.51, -6.03, 24.22], [-9.55, -5.26, 24.22], [-11.09, -7.79, 23.67], [-11.97, -3.5, 23.23], [-12.51, -5.15, 23.23], [-10.82, -4.8, 23.23], [-11.56, -5.46, 21.77], [-11.02, -3.81, 21.77], [-12.71, -4.16, 21.77], [-8.62, -5.55, 21.33], [-11.27, -6.83, 20.88], [-11.78, -8.41, 20.94], [-10.16, -8.09, 20.87], [-14.11, -7.63, 31.32], [-15.41, -11.59, 31.32], [-15.17, -6.42, 31.32], [-16.78, -8.9, 30.9], [-13.8, -9.03, 30.56], [-14.34, -10.65, 30.56], [-12.67, -10.32, 30.56], [-13.4, -10.97, 29.07], [-12.85, -9.34, 29.08], [-14.55, -9.67, 29.08], [-14.27, -6.71, 28.54], [-16.97, -7.91, 28.09], [-17.53, -9.56, 28.09], [-15.82, -9.22, 28.09], [-16.57, -9.87, 26.63], [-16.0, -8.24, 26.65], [-17.73, -8.58, 26.64], [-13.59, -9.99, 26.16], [-16.29, -11.19, 25.65], [-15.01, -7.36, 25.65], [-15.13, -12.51, 25.65], [-14.06, -7.68, 24.21], [-15.33, -11.52, 24.23], [-15.22, -6.37, 24.22], [-16.73, -8.9, 23.63], [-13.78, -9.01, 23.23], [-14.33, -10.65, 23.24], [-12.63, -10.32, 23.24], [-13.39, -11.0, 21.79], [-12.83, -9.36, 21.77], [-14.52, -9.69, 21.77], [-14.29, -6.71, 21.3], [-16.94, -7.96, 20.85], [-17.42, -9.57, 20.83], [-15.79, -9.2, 20.82]], "relaxed_positions_A": [[-9.89, -4.8, 7.08], [-12.7, -7.27, 7.69], [-11.0, -5.77, 9.75], [-13.78, -8.21, 10.41], [-12.12, -6.76, 12.54], [-9.91, -4.82, 13.24], [-13.33, -7.85, 15.41], [-11.08, -5.91, 15.86], [-14.59, -8.9, 18.51], [-12.25, -7.05, 18.62], [-9.31, -0.41, 7.08], [-12.13, -2.88, 7.69], [-10.43, -1.39, 9.75], [-13.2, -3.82, 10.41], [-11.55, -2.37, 12.54], [-9.34, -0.43, 13.24], [-12.69, -3.45, 15.4], [-10.36, -1.49, 16.08], [-13.83, -4.51, 18.34], [-11.38, -2.84, 18.62], [-4.89, -0.41, 7.08], [-7.7, -2.88, 7.69], [-6.0, -1.39, 9.75], [-8.78, -3.82, 10.41], [-7.13, -2.37, 12.54], [-4.92, -0.43, 13.24], [-8.2, -3.45, 15.35], [-6.06, -1.39, 16.04], [-9.29, -4.79, 17.93], [-7.37, -2.65, 18.57], [-4.31, 3.97, 7.08], [-7.13, 1.5, 7.69], [-5.43, 3.0, 9.75], [-8.21, 0.56, 10.41], [-6.55, 2.01, 12.54], [-0.49, -0.43, 13.24], [-3.95, -3.42, 15.42], [-1.73, -1.44, 15.86], [-5.15, -4.53, 18.5], [-3.01, -2.46, 18.62], [-14.88, -9.19, 7.08], [-2.7, 1.5, 7.69], [-16.0, -10.16, 9.75], [-3.78, 0.56, 10.41], [-2.13, 2.01, 12.54], [-14.91, -9.2, 13.24], [-3.34, 1.02, 15.4], [-16.09, -10.07, 16.08], [-4.55, 0.03, 18.34], [-2.57, 2.24, 18.62], [-14.31, -4.8, 7.08], [-17.12, -7.27, 7.69], [-15.42, -5.77, 9.75], [-18.2, -8.21, 10.41], [-16.55, -6.76, 12.54], [-14.34, -4.82, 13.24], [-13.91, -12.07, 15.35], [-15.43, -5.83, 16.04], [-0.38, 0.18, 17.93], [-13.0, -11.35, 18.57], [-0.93, 0.05, 31.32], [-6.09, 0.47, 31.32], [-1.99, 1.26, 31.32], [-3.6, -1.22, 30.9], [-4.48, 3.03, 30.56], [-5.02, 1.42, 30.56], [-3.34, 1.75, 30.56], [-4.08, 1.09, 29.08], [-3.53, 2.73, 29.08], [-5.22, 2.39, 29.08], [-1.1, 0.98, 28.54], [-3.8, -0.22, 28.09], [-4.35, -1.88, 28.09], [-2.64, -1.54, 28.09], [-3.4, -2.19, 26.64], [-2.83, -0.56, 26.65], [-4.55, -0.9, 26.64], [-4.27, 2.08, 26.16], [-6.97, 0.89, 25.66], [-1.84, 0.32, 25.65], [-5.81, -0.44, 25.66], [-0.88, -0.01, 24.22], [-6.0, 0.56, 24.22], [-2.04, 1.31, 24.22], [-3.58, -1.21, 23.73], [-4.44, 3.08, 23.22], [-5.0, 1.43, 23.23], [-3.29, 1.75, 23.23], [-4.05, 1.1, 21.78], [-3.47, 2.75, 21.77], [-5.19, 2.42, 21.77], [-1.04, 0.97, 21.34], [-3.76, -0.25, 20.87], [-4.29, -1.8, 20.95], [-2.66, -1.5, 20.88], [-6.6, -1.04, 31.32], [-7.91, -5.01, 31.32], [-7.66, 0.17, 31.32], [-9.28, -2.32, 30.9], [-6.3, -2.45, 30.56], [-6.84, -4.07, 30.56], [-5.17, -3.74, 30.56], [-5.9, -4.39, 29.08], [-5.35, -2.76, 29.08], [-7.04, -3.09, 29.08], [-6.77, -0.12, 28.54], [-9.47, -1.32, 28.09], [-10.02, -2.97, 28.09], [-8.31, -2.64, 28.09], [-9.07, -3.28, 26.64], [-8.5, -1.66, 26.65], [-10.23, -2.0, 26.64], [-6.09, -3.41, 26.16], [-8.79, -4.6, 25.66], [-7.52, -0.77, 25.65], [-7.63, -5.92, 25.66], [-6.57, -1.09, 24.22], [-7.83, -4.92, 24.23], [-7.72, 0.23, 24.22], [-9.27, -2.28, 23.68], [-6.29, -2.4, 23.24], [-6.85, -4.05, 23.24], [-5.14, -3.71, 23.24], [-5.9, -4.37, 21.78], [-5.35, -2.72, 21.78], [-7.07, -3.06, 21.8], [-6.76, -0.12, 21.35], [-9.43, -1.29, 20.82], [-10.02, -2.86, 20.81], [-8.35, -2.6, 20.83], [-8.43, -6.53, 31.32], [-13.59, -6.1, 31.32], [-9.49, -5.32, 31.32], [-11.1, -7.8, 30.9], [-11.97, -3.54, 30.56], [-12.52, -5.16, 30.56], [-10.84, -4.83, 30.56], [-11.57, -5.49, 29.08], [-11.02, -3.85, 29.08], [-12.72, -4.19, 29.08], [-8.59, -5.6, 28.54], [-11.29, -6.8, 28.09], [-11.85, -8.45, 28.09], [-10.14, -8.12, 28.09], [-10.89, -8.76, 26.64], [-10.32, -7.14, 26.65], [-12.05, -7.48, 26.64], [-11.77, -4.5, 26.16], [-14.46, -5.7, 25.66], [-9.35, -6.26, 25.65], [-13.3, -7.02, 25.66], [-8.39, -6.57, 24.22], [-13.49, -6.02, 24.22], [-9.55, -5.25, 24.22], [-11.08, -7.78, 23.73], [-11.96, -3.49, 23.23], [-12.5, -5.14, 23.23], [-10.8, -4.8, 23.22], [-11.55, -5.46, 21.77], [-11.0, -3.79, 21.77], [-12.71, -4.15, 21.78], [-8.6, -5.53, 21.34], [-11.25, -6.82, 20.88], [-11.77, -8.41, 20.96], [-10.16, -8.08, 20.87], [-14.1, -7.62, 31.32], [-15.41, -11.59, 31.32], [-15.16, -6.41, 31.32], [-16.77, -8.9, 30.9], [-13.79, -9.03, 30.56], [-14.34, -10.64, 30.56], [-12.66, -10.32, 30.56], [-13.4, -10.97, 29.08], [-12.85, -9.34, 29.08], [-14.54, -9.67, 29.08], [-14.26, -6.7, 28.54], [-16.96, -7.9, 28.09], [-17.52, -9.55, 28.09], [-15.81, -9.22, 28.09], [-16.57, -9.86, 26.64], [-16.0, -8.24, 26.65], [-17.72, -8.58, 26.64], [-13.59, -9.98, 26.16], [-16.28, -11.18, 25.66], [-15.01, -7.36, 25.65], [-15.12, -12.5, 25.66], [-14.05, -7.68, 24.22], [-15.32, -11.51, 24.23], [-15.21, -6.36, 24.23], [-16.73, -8.89, 23.68], [-13.77, -9.0, 23.24], [-14.33, -10.65, 23.24], [-12.62, -10.31, 23.24], [-13.37, -11.0, 21.8], [-12.82, -9.34, 21.78], [-14.52, -9.66, 21.78], [-14.27, -6.68, 21.35], [-16.93, -7.94, 20.83], [-17.41, -9.56, 20.81], [-15.77, -9.18, 20.82]], "largest_force_eV_per_A": 0.055}, "run_times": ["structure search with the learned potential PET-MAD and D3 (200 atoms): 374 s on 16 vCPUs (Intel Xeon).", "r²SCAN+rVV10 relaxation of a slab in our DFT code, 3 runs (60 to 200 atoms): 194 to 518 s each on 16 vCPUs (AMD EPYC).", "r²SCAN+rVV10 single point of a slab in our DFT code, 3 runs (60 to 200 atoms): 245 to 553 s each on 16 vCPUs (Intel Xeon)."]}